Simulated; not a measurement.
{"formula": "Rb2Li5B7O14", "space_group": "Ama2", "property": "band gap under pressure", "method": {"name": "r²SCAN, from cells of slightly less and more volume with the shape and atoms relaxed, at 0 K", "program": "dft", "known_error": "In our tests of r²SCAN on nine mostly stiff crystals without moments, the gap's dE/d ln V was on average 1.0 eV from the measured one and its dE/dP 7 meV per GPa, though a soft crystal's error per GPa can be many times that."}, "notes": ["The remaining notes are on the crystal's structure and ground state.", "The gap in r²SCAN is typically 20 to 30% too narrow, by our tests."], "values": {"gap_slope_with_pressure_meV_per_GPa": null, "gap_slope_with_log_volume_eV": null, "least_direct_gap_slope_with_log_volume_eV": null, "hydrostatic_bulk_modulus_GPa": null}, "structure": {"cell": {"a": 20.637, "b": 13.455, "c": 4.399}, "sites": [["Rb", "8c", 0.1551, 0.1939, 0], ["Li", "4b", 0.25, 0.3364, 0.5039], ["Li", "8c", 0.0113, 0.084, 0.9859], ["Li", "8c", 0.0629, 0.4842, 0.9825], ["B", "4b", 0.25, 0.098, 0.4981], ["B", "8c", 0.0066, 0.1996, 0.5084], ["B", "8c", 0.1262, 0.4308, 0.5104], ["B", "8c", 0.1895, 0.4363, 0.0066], ["O", "4b", 0.25, 0.1974, 0.4957], ["O", "4b", 0.25, 0.3914, 0.9079], ["O", "8c", 0.0078, 0.2181, 0.8258], ["O", "8c", 0.0186, 0.1091, 0.4115], ["O", "8c", 0.072, 0.4784, 0.4198], ["O", "8c", 0.1334, 0.4049, 0.8172], ["O", "8c", 0.1758, 0.4013, 0.321], ["O", "8c", 0.1919, 0.0457, 0.4987]], "relaxed_in": "r²SCAN", "starting_structure": "a measured one from the Crystallography Open Database"}, "ground_state": {"method": "r²SCAN", "program": "dft", "energy_above_hull_meV_per_atom": 0, "band_gap_eV": 4.99, "magnetic_order": "none"}, "notes_on_the_results": {"notes": ["Under pressure the structure rearranges, with atoms moving by up to 0.15 Å, so the numbers that follow may be far off, and don't count as results. With 2% less and more volume (steps of 0.02 in ln V), and the shape and atoms relaxed, the pressure changes by +0.76 and −0.65 GPa, which is a bulk modulus of 35.1 GPa. Each 1% of volume changes a by 0.69%, b by 0.19% and c by 0.12%. The r²SCAN gap changes by +151 meV when squeezed and by −145 meV when stretched, so dE/d ln V is −7.41 eV and dE/dP is 211.3 meV per GPa. The least direct gap changes by +157 meV when squeezed and by −150 meV when stretched, so its dE/d ln V is −7.66 eV and its dE/dP is 218.4 meV per GPa."]}, "run_times": {"this_property": ["r²SCAN relaxation in a fixed cell, 6 runs (56 atoms, 96 k-points): from 52 s (3 steps) to 2.2 min (7 steps) on 16 vCPUs, summing to 9.3 min.", "r²SCAN single point with band energies, 3 runs (56 atoms, bands at 31 k-points): from 23 s to 31 s (both of those: 24 k-points) on 16 vCPUs (AMD EPYC), summing to 80 s.", "Together these used 2.8 vCPU-hours."]}}